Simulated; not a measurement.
{"formula": "AgAuAl", "space_group": "P-6m2", "property": "relaxed structure and formation energy", "method": {"name": "r²SCAN", "program": "our DFT code", "known_error": "On alloys and other crystals with few anions or none in our tests, it missed measured formation enthalpies by 0.05 eV per atom and volumes by 1.5% on average. Its competing phases and elements may have used any of our builds. Put on one zero, their energies agreed within 0.13 meV per atom in nine of ten, but about one magnetic run in fifty ended in another state."}, "notes": ["A learned potential took the relaxation's first steps, and DFT finished it. No distortion of lower symmetry was looked for, except any that an order of spins or orbitals brings, so the crystal may be unstable against one.", "The values with spin–orbit coupling rest on a further run, with no atom moved. All the others leave it out. In our tests on six compounds, our DFT code and VASP differed by 0.01 eV per atom on average in the coupling's effect on the formation energy.", "The hull is built from a list of measured and predicted phases of these elements, in the same method. Most of those were relaxed by a learned potential and then loosely by DFT, which in a few left the potential's cell as it was.", "In our tests the cohesive energies of 22 transition metals missed by 0.4 eV per atom on average, and a compound carries its elements' errors in proportion.", "The states at the Fermi level are averaged over about 0.1 eV.", "The formation energy is relative to fcc Ag, fcc Au and fcc Al.", "Our list of phases has no other structure of this formula, so none was compared."], "values": {"formation_energy_eV_per_atom": -0.168, "energy_above_hull_meV_per_atom": 110, "cohesive_energy_eV_per_atom": 3.46, "band_gap_eV": 0.0, "states_at_fermi_level_per_eV_per_atom": 0.3, "unenhanced_sommerfeld_coefficient_mJ_per_K2_per_mol_of_atoms": 0.7, "density_g_per_cm3": 10.91, "volume_Å3_per_atom": 16.84, "magnetic_order": "none", "formation_energy_with_spin_orbit_eV_per_atom": -0.178, "band_gap_with_spin_orbit_eV": 0.0, "states_at_fermi_level_with_spin_orbit_per_eV_per_atom": 0.29, "dimensions_of_bonding": 3, "is_polar": false, "nearest_neighbours_Å": {"Au–Al": 2.57, "Ag–Ag": 2.93}, "neighbours": {"Ag": "2 Ag at 2.93 Å, 6 Au at 2.96 Å and 6 Al at 2.96 Å", "Au": "3 Al at 2.57 Å, 2 Au at 2.93 Å and 6 Ag at 2.96 Å", "Al": "3 Au at 2.57 Å, 2 Al at 2.93 Å and 6 Ag at 2.96 Å"}, "lowest_mixture_of_other_formulas": [{"formula": "Ag3Au", "space_group": "Pm-3m", "share_of_atoms": 0.444, "formation_energy_eV_per_atom": -0.059, "structure_is_from": "the Materials Project"}, {"formula": "AuAl2", "space_group": "Fm-3m", "share_of_atoms": 0.433, "formation_energy_eV_per_atom": -0.483, "structure_is_from": "the Materials Project"}, {"formula": "Au7Al4", "space_group": "P2_1/m", "share_of_atoms": 0.122, "formation_energy_eV_per_atom": -0.349, "structure_is_from": "our own calculations"}], "energy_above_that_mixture_meV_per_atom": 110}, "structure": {"cell": {"a": 4.458, "c": 2.935}, "sites": [["Ag", "1a", 0, 0, 0], ["Au", "1d", "1/3", "2/3", 0.5], ["Al", "1f", "2/3", "1/3", 0.5]], "relaxed_in": "r²SCAN", "before_relaxation": {"source": "a calculated one from the Alexandria database", "space_group": "P-6m2", "cell": {"a": 4.481, "c": 3}, "sites": [["Ag", "1a", 0, 0, 0], ["Au", "1d", "1/3", "2/3", 0.5], ["Al", "1f", "2/3", "1/3", 0.5]]}}, "notes_on_the_results": {"notes": ["No lower state came from starting with parallel spins."]}, "run_times": {"relaxation_and_ground_state": ["The learned potential PET-MAD, first guess at the structure, which DFT may not use (3 atoms): 12 s on 4 vCPUs (Intel Xeon).", "Our DFT code, r²SCAN single point, 4 runs (3 atoms): from 6 s (768 k-points, light settings) to 9 s (768 k-points, spin-polarised, light settings) on 4 vCPUs (Intel Xeon), summing to 31 s.", "Our DFT code, r²SCAN relaxation (3 atoms, 972 k-points, 6 steps): 12 s on 4 vCPUs (Intel Xeon).", "Our DFT code, r²SCAN relaxation (3 atoms, 4,950 k-points, 5 steps): 5 s on 16 vCPUs (AMD EPYC).", "Our DFT code, r²SCAN single point with band energies (3 atoms, 1,053 k-points, bands at 336 k-points): 14 s on 4 vCPUs (Intel Xeon).", "Our DFT code, r²SCAN single point with density of states (3 atoms, 3,380 k-points): 15 s on 4 vCPUs (Intel Xeon).", "Our DFT code, r²SCAN+SOC single point with density of states (3 atoms, 3,380 k-points): 15 s on 16 vCPUs (Intel Xeon).", "Together these used 11 vCPU-minutes."]}}